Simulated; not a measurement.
{"formula": "GdVO4", "space_group": "I4_1/a", "property": "magnetic ground state among collinear orders", "method": {"name": "r²SCAN", "program": "dft", "known_error": "On compounds whose moments are Gd's in our tests, it told rightly whether a magnet has a net moment or is an antiferromagnet in 74 of 88, and gave a net moment to 14 of the 68 antiferromagnets. Its competing phases and elements may have used one too. Put on one zero, their energies agreed within 0.13 meV per atom in nine of ten, but about one magnetic run in fifty ended in another state."}, "notes": ["The moments are spins alone, and a site's is that within a sphere whose radius is about 0.4 of its atom's shortest bond.", "In a wide-gap oxide of Ti, V, Nb, Ta, Mo or W, the gap in r²SCAN is typically 0 to 15% below the measured edge of absorption, by our tests."], "caution": "Some of these results are doubtful; see the notes after them.", "values": {"magnetic_order": "antiferromagnetic", "kind_of_order_is_decided_in_this_method": true, "net_moment_μB_per_formula_unit": 0.0, "site_moments_μB": {"Gd": [6.89, -6.89]}, "list_of_orders": [{"order": "the ground state's order (spins opposed in all of the Gd–Gd pairs at 3.81 Å and none at 5.07 Å)", "energy_meV_per_magnetic_atom": -1.0}, {"order": "spins opposed in 3/4 of the Gd–Gd pairs at 3.81 Å and half at 5.07 Å", "energy_meV_per_magnetic_atom": -0.8}, {"order": "spins opposed in half of the Gd–Gd pairs at 3.81 Å and all at 5.07 Å", "energy_meV_per_magnetic_atom": -0.6}, {"order": "spins opposed in half of the Gd–Gd pairs at 3.81 Å and none at 5.07 Å", "energy_meV_per_magnetic_atom": -0.5}, {"order": "parallel spins", "energy_meV_per_magnetic_atom": 0}]}, "structure": {"origin_choice": 2, "cell": {"a": 5.071, "c": 11.374}, "sites": [["Gd", "4a", 0, 0.25, 0.125], ["V", "4b", 0, 0.25, 0.625], ["O", "16f", 0.1409, 0.0016, 0.2952]], "relaxed_in": "r²SCAN", "starting_structure": "a guess, made by putting other elements into another crystal's structure, and relaxing or resizing it with learned potentials"}, "ground_state": {"method": "r²SCAN", "program": "dft", "energy_above_hull_meV_per_atom": 22}, "notes_on_the_results": {"notes": ["By their coarse meshes of k-points, the list's energies can be several meV off.", "The crystal lies 22 meV per atom above another structure of this formula, a measured one (COD 1527824) in space group I4_1/amd.", "Spins are opposed in all of the Gd–Gd pairs at 3.81 Å and in none at 5.07 Å. The spins form alternating (001) layers, 2.8 Å apart.", "This is the lowest state found from six collinear starts. The list's distances and energies, per Gd, are from rougher runs with fewer k-points, on the structure relaxed from parallel spins. With the full k-points, and relaxed only where that promised a gain, this state lies 1.0 meV per Gd below parallel spins. Relaxing this order promised next to no gain, so its structure is the one to which the parallel start relaxed. The list leaves out further states, from −0.3 up."]}}